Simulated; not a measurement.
{"formula": "K2ZrAs2S6", "space_group": "P-3", "property": "electric field gradients and quadrupole couplings", "method": {"name": "r²SCAN+rVV10", "program": "dft", "known_error": "In our tests on 74 crystals, 83 quadrupole couplings of various elements lay typically 10% from the measured ones, and within 25% four times in five, though small ones can be far off."}, "notes": ["The gradients are for atoms at rest. Vzz is the tensor's principal value of largest size. A coupling is the size of eQVzz/h, for the isotope's tabulated quadrupole moment Q (Stone, IAEA, INDC(NDS)-0833, 2021).", "The remaining notes are on the crystal's structure and ground state.", "The gap in r²SCAN+rVV10 is typically 20 to 30% too narrow, by our tests."], "structure": {"cell": {"a": 6.74, "c": 7.108}, "sites": [["K", "2d", "1/3", "2/3", 0.413], ["Zr", "1a", 0, 0, 0], ["As", "2d", "1/3", "2/3", 0.9359], ["S", "6g", 0.0955, 0.3388, 0.7787]], "relaxed_in": "r²SCAN+rVV10", "starting_structure": "a guess, made by putting other elements into another crystal's structure, and relaxing or resizing it with learned potentials"}, "values": {"sites": {"K": {"Vzz_1e21_V_per_m2": -0.55, "asymmetry": 0.0, "isotope": "39K", "quadrupole_coupling_size_MHz": 0.807, "highest_NQR_line_MHz": 0.403}, "Zr": {"Vzz_1e21_V_per_m2": -0.72, "asymmetry": 0.0, "isotope": "91Zr", "quadrupole_coupling_size_MHz": 3.05, "highest_NQR_line_MHz": 0.915}, "As": {"Vzz_1e21_V_per_m2": -17.7, "asymmetry": 0.0, "Vzz_axis": "along c", "isotope": "75As", "quadrupole_coupling_size_MHz": 133, "highest_NQR_line_MHz": 66.5}, "S": {"Vzz_1e21_V_per_m2": 14.8, "asymmetry": 0.07, "isotope": "33S", "quadrupole_coupling_size_MHz": 24.9, "highest_NQR_line_MHz": 12.4}}}, "ground_state": {"method": "r²SCAN+rVV10", "program": "dft", "energy_above_hull_meV_per_atom": 0, "magnetic_order": "none"}, "notes_on_the_results": {"notes": ["By Löwdin's projections, As's p orbital along the axis of Vzz holds 1.14 electrons, and the two across it 0.81 each on average. These counts move charge from anions to cations, so they compare only between sites with like neighbours, and to about 0.03 electron. In our tests such counts followed large changes of a gradient, but not always those of about 10%."]}, "run_times": {"this_property": ["r²SCAN+rVV10 single point with electric field gradients (11 atoms, 150 k-points): 28 s on 4 vCPUs (Intel Xeon).", "r²SCAN+rVV10 single point (11 atoms, 150 k-points): 36 s on 4 vCPUs (Intel Xeon).", "Together these used 4.3 vCPU-minutes."]}}